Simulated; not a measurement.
{"formula": "ThIrAl", "space_group": "P-62m", "property": "vacancy", "of": {"defect": "Th vacancy", "ends_as": "Al on Th's site beside a vacancy of Al", "charge": 0}, "method": {"name": "r²SCAN supercell, relaxed in a fixed cell", "program": "dft", "known_error": "In 25 pure metals the vacancy's energy was 0.3 eV from the measured one on average and up to 1.1 eV off; no alloy or metallic compound was checked, and of magnetic compounds only two oxides, whose O vacancies were 0.3 and 0.9 eV too high."}, "notes": ["It is in a supercell of 54 atoms that repeats every 11.0 Å.", "In the compound the chemical potential of Th is at most its element's, and wherever it is lower, the vacancy costs less by as much.", "The values leave out spin–orbit coupling."], "caution": "The crystal's structure or ground state is in some doubt; see the notes after the results.", "structure": {"cell": {"a": 7.183, "c": 4.159}, "sites": [["Th", "3f", 0.4206, 0, 0], ["Ir", "1a", 0, 0, 0], ["Ir", "2d", "1/3", "2/3", 0.5], ["Al", "3g", 0.7734, 0, 0.5]], "relaxed_in": "r²SCAN", "starting_structure": "a calculated one from the Materials Project"}, "values": {"formation_energy_with_its_atom_put_in_its_element_eV": 3.64, "the_same_with_no_atom_moved_eV": 4.5, "element_as": "fcc Th (space group Fm-3m)", "change_of_net_moment_muB": 0.0}, "ground_state": {"method": "r²SCAN", "program": "dft", "energy_above_hull_meV_per_atom": 0, "magnetic_order": "none"}, "notes_on_the_results": {"notes": ["Relaxing moves the nearest atoms: 5 Ir by between 0.45 Å inwards and 0.10 Å outwards; 6 Al by between 2.78 Å inwards and 0.08 Å outwards. That counts only the distance from the site, and the whole move is up to 3.63 Å. One Al atom moves into the empty site and leaves its own, so the defect is an antisite beside a vacancy of Al. The distances that shorten by 0.4 Å or more, to under 3.6 Å, are 1 Al–Ir from 5.93 to 2.62 Å, 2 Al–Ir from 5.04 to 2.75 Å, 2 Al–Th from 5.42 to 3.56 Å, 1 Ir–Ir from 4.15 to 3.18 Å, 2 Al–Al from 4.95 to 2.97 Å and 2 Al–Al from 6.46 to 3.05 Å.", "A learned potential (PET-OMat) gave DFT its first guess, and found no other low minimum by pushing the atoms around this vacancy. The potential also relaxed nearby atoms of other elements into the empty site. Only its lowest result was a further starting structure for DFT, with one Al moved in from 3.3 Å away. That led to the lowest form, in which that Al ends 0.5 Å from the site. A form with the site still empty could persist behind a barrier, which wasn't calculated. Such a search can miss a still lower form. Also relaxed: the same site from its first guess, 0.57 eV higher (its largest move is Th's 0.11 Å).", "The remaining notes are on the crystal's structure and ground state.", "Learned potentials relaxed some other structures of this formula and put them higher, and DFT didn't calculate them, so one may still be lower."]}, "run_times": {"this_property": ["The learned potential PET-OMat, relaxations of a supercell with a vacancy (53 atoms, 1 defect position): 39 s on 16 vCPUs (AMD EPYC).", "r²SCAN relaxation in a fixed cell (53 atoms, 3×3×3 k-mesh, 5 steps): 2.3 min on 16 vCPUs (Intel Xeon).", "r²SCAN single point, 5 runs: from 23 s (53 atoms, 3×3×3 k-mesh) to 5.1 min (53 atoms, 175 k-points) on 16 vCPUs, summing to 13 min.", "r²SCAN single point (9 atoms, 162 k-points): 20 s on 4 vCPUs (Intel Xeon).", "r²SCAN relaxation in a fixed cell, 2 runs (3×3×3 k-mesh): 4.1 min (53 atoms, 6 steps) and 4.7 min (54 atoms, 5 steps) on 16 vCPUs (Intel Xeon).", "r²SCAN single point, 3 runs (53 atoms): from 1.8 min (3×3×3 k-mesh, spin-polarised) to 9.2 min (175 k-points) on 16 vCPUs (Intel Xeon), summing to 15 min.", "Together these used 11 vCPU-hours.", "Its runs, timed or not, include those on the perfect crystal, but not any shared ones behind its element's energy.", "Besides those, the learned potential PET-OMat, relaxations with an atom of another element moved into the empty site: 6 min on 16 vCPUs (AMD EPYC), for 64 vacancies at once."]}}